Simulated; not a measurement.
{"formula": "Ti5Rh6In", "space_group": "P2/m", "property": "Bader charges", "method": {"name": "r²SCAN, with Bader's analysis of the density", "program": "our DFT code", "known_error": "In our tests on over 100 crystals, our DFT code's and VASP's mean charges of an element differed by 0.01 e in the median, and by about 0.3 e at most, in perchlorates, where our DFT code's match a calculation with all the electrons."}, "notes": ["Sites are numbered by element in the order of the structure's list, and are given only where an element's atoms differ by 0.05 e or more.", "A Bader charge is not an oxidation state: in a salt it's usually smaller, and in an alloy it also counts how the atoms share the space.", "Our own script averages the atoms' charges, and gives any maximum of the density on a bond between two like atoms of a non-metal or metalloid to those atoms.", "Electrons between the atoms, as in an electride, count as an atom's unless the density has a maximum there.", "The remaining notes are on the crystal's structure and ground state.", "r²SCAN can give a metal moments that are too large, or that the real one lacks, and can choose the wrong order."], "values": {"mean_charges_e": {"Ti": 1.46, "Rh": -1.27, "In": 0.35}, "charges_of_unlike_sites_e": {"Ti1": 1.4, "Ti2": 1.47, "Ti3": 1.48}, "mean_basin_volumes_Å3": {"Ti": 9.6, "Rh": 19.4, "In": 15.7}}, "structure": {"cell": {"a": 4.517, "b": 5.956, "c": 6.824, "beta": 100.81}, "sites": [["Ti", "1a", 0, 0, 0], ["Ti", "2m", 0.3121, 0, 0.6739], ["Ti", "2n", 0.3181, 0.5, 0.6727], ["Rh", "2j", 0.5, 0.2415, 0], ["Rh", "4o", 0.2002, 0.249, 0.3533], ["In", "1b", 0, 0.5, 0]], "relaxed_in": "r²SCAN", "starting_structure": "a calculated one from the Alexandria database"}, "ground_state": {"method": "r²SCAN", "program": "our DFT code", "energy_above_hull_meV_per_atom": 14, "magnetic_order": "antiferromagnetic"}, "run_times": {"this_property": ["Our DFT code, r²SCAN single point with Bader charges (24 atoms, 270 k-points, spin-polarised): 1.8 min on 16 vCPUs (AMD EPYC)."]}}